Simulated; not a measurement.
{"formula": "CdAs2", "space_group": "I4_122", "property": "doping limits", "method": {"name": "r²SCAN+rVV10 supercells of the charged native defects, at one k-point, corrected for their size, and set against HSE06's band edges", "program": "VASP 6.6.1, with our DFT code for the band edges and the permittivity, and pydefect 0.10.1 for the correction", "known_error": "Where two crystals' limits differed by 0.75 eV or more, the one with the lower value had reached the higher measured carrier density in 26 of 26 p-type pairs, mostly against three oxides, and 36 of 47 n-type ones, and in wide gaps the limits can be too hopeful by 0.7 eV or more."}, "notes": ["A limit is the Fermi level at which the first of these native defects costs nothing, and says nothing of whether a dopant dissolves or is shallow."], "caution": "The crystal's structure or ground state is in some doubt; see the notes after the results.", "structure": {"cell": {"a": 7.981, "c": 4.691}, "sites": [["Cd", "4a", 0, 0, 0], ["As", "8f", 0.4396, 0.25, 0.125]], "relaxed_in": "r²SCAN+rVV10", "starting_structure": "a calculated one from the Materials Project"}, "values": {"host_band_gap_eV": 0.93, "p_type_limit_above_valence_band_eV": 0.12, "n_type_limit_below_conduction_band_eV": -0.42, "growth_for_these_limits": "the best for each doping"}, "ground_state": {"method": "r²SCAN+rVV10", "program": "our DFT code", "energy_above_hull_meV_per_atom": 0, "magnetic_order": "none"}, "notes_on_the_results": {"notes": ["The limits are from vacancies of Cd and As; interstitial Cd and As; the antisites Cd on As and As on Cd. Net charges are in brackets, with any spin. The elements' usual charges are no guide here, so each is taken with its electrons paired at growing charges of both signs, up to one that is too great for it, and beyond 4 only as far as its ions' full charges lead. Unpaired electrons are tried where one of those states has a level for them. A listed state needn't be the defect's stable one anywhere in the gap, and at a high charge may include carriers that the host traps beside it. A defect that rebuilds its bonds in a way that wasn't calculated may cost less, which would make a limit too hopeful. The supercell has 48 atoms, and its images lie 11.3 Å apart. There, at one mean-value k-point, away from Γ, VASP relaxed 73 defect structures with PBEsol, and then, with r²SCAN+rVV10, each defect's best at each charge that it held. A relaxation stops, often at its first step in the second functional, once it is predicted to gain under 4 meV more in the first or 8 meV in the second, and that gain is counted. One that runs out of steps may have up to 50 meV left. The size correction (after Kumagai and Oba) uses a static permittivity of 17.2 to 18.6 by axis.", "Aligned by the mean electrostatic potential, HSE06's valence-band top lies 0.16 eV below r²SCAN+rVV10's, and its conduction-band bottom 0.16 eV above r²SCAN+rVV10's, whose gap is 0.62 eV with the supercell's settings. The chemical potentials are bounded by the crystal's competing phases, calculated in our DFT code with r²SCAN+rVV10 at 0 K. Any lower form of its own formula is ignored.", "p-type limit: 0.12 eV, counted from the valence-band top into the gap. With the Fermi level there, interstitial Cd (2+) costs nothing. By HSE06's edges that is too near the edge to tell whether p-type doping is hindered. This is in the growth that favours p-type doping most, with chemical potentials, counted from the elements at 0 K, of −0.39 eV for Cd and 0.00 eV for As, in equilibrium with elemental As.", "In that growth, with the Fermi level at the valence-band top, the formation energies, in the order in which the donors would pin it, are −0.24 eV for interstitial Cd (2+), 0.73 eV for interstitial As (3+), 0.83 eV for As on Cd (3+), 0.69 eV for As on Cd (2+, spin 1/2), 1.11 eV for Cd on As (3+), 0.80 eV for interstitial As (2+, spin 1/2), 1.79 eV for Cd on As (4+, spin 1/2), 2.59 eV for Cd on As (5+), 0.69 eV for As on Cd (+), 0.85 eV for interstitial As (+), 0.88 eV for interstitial Cd (+, spin 1/2), 0.96 eV for the As vacancy (+) and 1.34 eV for Cd on As (+). Where a defect costs more at a greater charge, by these energies it never takes that charge with the Fermi level in the gap. Interstitial Cd (2+) has 5 As at 2.79 to 3.01 Å and 2 Cd at 3.13 Å.", "n-type limit: −0.42 eV, counted from the conduction-band bottom into the gap, and so inside the band. Only with the Fermi level there would the Cd vacancy (2−) cost nothing. This is in the growth that favours n-type doping most, with chemical potentials, counted from the elements at 0 K, of −0.19 eV for Cd and −0.10 eV for As, in equilibrium with solid CdAs from the Materials Project.", "In that growth, with the Fermi level at the conduction-band bottom, the formation energies, in the order in which the acceptors would pin it, are 0.84 eV for the Cd vacancy (2−), 2.83 eV for As on Cd (3−), 3.04 eV for Cd on As (3−), 2.33 eV for As on Cd (2−, spin 1/2), 2.64 eV for Cd on As (2−, spin 1/2), 3.03 eV for interstitial As (2−, spin 1/2), 5.05 eV for interstitial As (3−), 3.81 eV for interstitial Cd (2−), 1.96 eV for interstitial As (−), 1.98 eV for Cd on As (−), 1.99 eV for As on Cd (−), 2.06 eV for the As vacancy (−) and 3.14 eV for interstitial Cd (−, spin 1/2). Where a defect costs more at a greater charge, by these energies it never takes that charge with the Fermi level in the gap. Around the Cd vacancy (2−), its 4 nearest As (at first 2.70 Å away) move about 0.15 Å inwards.", "The Cd vacancy (2+), the Cd vacancy (+), the As vacancy (3+), the As vacancy (2+), interstitial Cd (4+) and interstitial Cd (3+) are left out, since each doesn't hold that charge here, and takes electrons from the valence band or from distant atoms. The Cd vacancy (4−), the Cd vacancy (3−), the As vacancy (3−), the As vacancy (2−), interstitial Cd (4−), interstitial Cd (3−), As on Cd (5−) and As on Cd (4−) are left out, since each doesn't hold that charge here, and gives electrons to the conduction band or to distant atoms. Whether a defect holds a charge was tested only in PBEsol or r²SCAN, so a state that is left out might be held with the Fermi level between r²SCAN's band edge and HSE06's. Both limits lie beyond r²SCAN's own band edges, so such a state could pin the Fermi level sooner. A hole or an electron in a wide orbital that is made of a band's own states is taken to move with that band's edge from r²SCAN to HSE06. The formation energies above include that change, which is 0.16 eV for interstitial Cd (+, spin 1/2), 0.16 eV for interstitial As (2+, spin 1/2), 0.32 eV for Cd on As (5+), 0.16 eV for Cd on As (4+, spin 1/2), 0.32 eV for As on Cd (3+), 0.16 eV for As on Cd (2+, spin 1/2), 0.63 eV for interstitial Cd (2−), 0.47 eV for interstitial Cd (−, spin 1/2), 0.63 eV for interstitial As (3−) and 0.16 eV for interstitial As (2−, spin 1/2).", "The remaining notes are on the crystal's structure and ground state.", "At its size, the gap in r²SCAN+rVV10 is typically 20 to 40% too narrow, by our tests, and can be under half the real one."]}, "run_times": {"this_property": ["Our DFT code, r²SCAN single point, 2 runs (6 atoms): 3 s (81 k-points) and 14 s (256 k-points) on 4 vCPUs (AMD EPYC).", "Our DFT code, r²SCAN single point with band energies, 3 runs (6 atoms): from 12 s (160 k-points, bands at 6 k-points) to 20 s (160 k-points, bands at 84 k-points) on 4 vCPUs (AMD EPYC), summing to 46 s.", "Our DFT code, HSE06 single point with band energies (6 atoms, 6×6×6 k-mesh, bands at 3 k-points): 85 s on 16 vCPUs (AMD EPYC).", "Our DFT code, r²SCAN DFPT Γ-point phonons, permittivity and Born charges with their ground state (6 atoms, 160 k-points, 1,215-point k-mesh for the density and further k-points of its own for the field's response): 59 s on 16 vCPUs (AMD EPYC).", "pydefect, finite-size charge corrections, 99 runs: 2 to 4 s each on 4 vCPUs (Intel Xeon), summing to 3.5 min.", "Its runs, timed or not, include those on the perfect crystal, and any on an element, but not those behind its hull of competing phases."]}}